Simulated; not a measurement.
{"material": "amorphous SiO₂/largely crystalline HfO₂ with an oxide layer of 50% Ce and 50% Sn", "family": "dipole layers between amorphous silica and largely crystalline hafnia", "design": {"dopant": "Sn", "codopant": "Ce", "share": 50}, "added_cations_1e14_per_cm2": {"Ce": 3.63, "Sn": 3.63}, "method": "Learned potentials made this structure. NEP89 quenched the two films, and PET-MAD relaxed them, and then, with every mass set to 25 u, melted the middle of the stack at 5000 K, held it at 3200 K for 4.5 ps, cooled it to 1400 K in 9 ps and then to 100 K, and relaxed it. r²SCAN at 500 eV (PAW, Γ point, dipole correction) then relaxed it for up to 12 steps, towards 0.12 eV/Å. Atoms tagged 0 stayed where the potentials put them, and those tagged 2 moved as one body. The undoped stacks' and crystalline oxides' values were calculated beforehand in the DFT code, with the same PAW files. A threshold shift is the vacuum step of a blank, which is the same stack with a layer of HfO₂, less this stack's.", "check_against_measurements": "This method missed its check: for six elements, differences between mean shifts were 0.32 V off, where 0.25 was allowed and predicting no change gives 0.44. That supports a large change's direction, and not its size. The other quantities are unchecked. No measured shift was compared for Ce. No measured shift was compared for Sn.", "limits": "There is no silicon channel, gate metal or fixed charge, and the layer was put at the interface by hand. The potentials have no explicit long-range electrostatics. PET-MAD's energies favour large dipoles more than r²SCAN's do, so it probably exaggerates differences between layers. The slab's free faces can set its gap. The melt's height is fixed by an assumed volume for each oxide, which the added thickness mostly repeats.", "note": "This is one small glass. Its step scatters from glass to glass by 0.6 to 1.2 V, depending on the layer, so only the mean of many is a prediction. A state's shares are as the DFT code divides it among the atoms, and another division would give other shares.", "zero_of_the_shifts": "The blank only adds HfO₂ to HfO₂, which should shift nothing, yet its vacuum step lies 0.26 ± 0.05 V from that of the stack with no layer, for an unknown cause. So the zero of these shifts is unsure by about that much, and those from the blank were mostly more negative than the measured ones.", "threshold_shift_of_all_cells_V": {"mean": -0.331, "standard_error": 0.055, "cells": 119, "mean_from_the_stack_with_no_layer": -0.073}, "r2SCAN": {"vacuum_step_hafnia_less_silica_eV": -2.55, "slab_gap_eV": 1.11, "highest_filled_state_shares": {"Si": 0.03, "O": 0.97, "Hf": 0.0, "Ce": 0.0, "Sn": 0.0}, "lowest_empty_state_shares": {"Si": 0.0, "O": 0.04, "Hf": 0.0, "Ce": 0.95, "Sn": 0.0}, "threshold_shift_V": 1.07, "largest_force_left_eV_per_angstrom": 0.109, "dopants": {"Ce": {"effective_coordination_number": 5.63, "oxygen_bond_angstrom": 2.26, "share_of_its_oxygens_on_Si": 0.29, "share_of_its_oxygens_on_Hf": 0.67}, "Sn": {"effective_coordination_number": 5.12, "oxygen_bond_angstrom": 2.036, "share_of_its_oxygens_on_Si": 0.38, "share_of_its_oxygens_on_Hf": 0.62}}, "Si_O_Si_bridges": 41, "oxygens_on_one_Si": 14, "O_O_bonds": 0}, "structure_from_the_learned_potentials": {"cell_angstrom": [10.5, 10.5, 30.0], "elements": "Si O Si O O O O O O Si O O Si O O O Si O O O Si O O O Si O O O O O Si O Si Si Si Si Si Si O O O O O Si Si O O O Si O O Si O Si Si O O Si O Si O O O O Si O O O O O Si O O Hf O O O O O O O O Hf Hf O Hf O O Hf O O O O O O O O O Hf Hf Hf Hf Hf Hf Hf O Hf O O O O O Hf Hf Hf Hf O O O Hf O O O Hf O O O Hf O O O O O Hf Hf O O O O Hf O Hf O O Ce Sn O O O O O Ce O O O O O O O Ce O O O O Sn Sn Ce Sn", "tags": "001010011000010001111111000001010000111000110110110101100110010001101110211221221112112121212112221212111221111211212211222211222212122112121221111111111111111111111111", "positions_angstrom": [[4.132, 8.754, 6.192], [2.688, 8.373, 5.491], [9.017, 0.075, 12.811], [7.721, 10.191, 6.554], [5.788, 9.311, 13.673], [3.812, 10.216, 6.8], [1.936, 1.716, 6.311], [3.706, 3.344, 10.287], [3.207, 9.454, 12.432], [5.612, 3.394, 6.904], [0.353, 2.418, 8.401], [10.269, 0.332, 6.907], [8.254, 7.881, 8.728], [9.559, 3.1, 10.527], [8.756, 3.938, 8.163], [3.432, 5.638, 8.611], [9.342, 2.672, 8.994], [2.139, 1.219, 11.046], [2.009, 7.076, 12.424], [5.756, 6.811, 14.719], [3.311, 7.942, 11.897], [6.398, 3.451, 11.118], [0.462, 4.894, 12.151], [1.258, 6.282, 10.068], [0.407, 1.832, 6.862], [3.043, 1.366, 8.58], [9.001, 9.326, 8.711], [4.945, 4.82, 6.481], [0.233, 7.231, 5.812], [8.471, 9.386, 11.864], [9.237, 6.753, 6.251], [3.313, 7.856, 10.256], [8.638, 3.799, 6.536], [2.546, 6.866, 9.236], [3.883, 5.871, 7.056], [1.753, 7.31, 6.338], [0.776, 6.39, 11.611], [5.039, 5.368, 14.803], [4.943, 1.343, 10.283], [9.83, 2.774, 6.035], [2.514, 5.866, 6.16], [5.71, 3.415, 8.509], [8.238, 1.393, 12.368], [1.346, 1.154, 12.469], [7.04, 8.724, 6.334], [0.86, 5.552, 16.289], [0.141, 0.085, 12.48], [8.46, 1.379, 8.516], [5.324, 2.972, 10.053], [1.097, 8.246, 17.026], [4.424, 7.41, 7.08], [8.427, 7.801, 11.699], [5.634, 8.903, 5.53], [5.905, 7.743, 13.37], [9.918, 3.613, 12.024], [9.16, 6.843, 7.874], [8.917, 5.226, 5.823], [3.334, 1.743, 10.108], [7.941, 7.386, 10.205], [3.354, 1.25, 7.012], [6.888, 8.104, 7.856], [9.918, 7.213, 11.877], [7.098, 3.296, 6.239], [4.581, 2.198, 6.5], [8.854, 0.055, 7.666], [2.394, 1.184, 13.713], [5.497, 4.121, 13.896], [1.863, 7.658, 7.958], [7.327, 7.262, 12.747], [4.687, 7.25, 12.401], [8.64, 2.819, 16.049], [8.114, 7.74, 5.588], [9.229, 1.498, 24.455], [7.022, 1.417, 18.833], [3.563, 8.243, 18.16], [6.42, 1.495, 24.505], [9.23, 5.0, 24.453], [3.009, 0.097, 18.672], [1.49, 3.246, 22.694], [3.985, 8.496, 24.456], [8.179, 8.427, 20.816], [0.22, 4.908, 20.663], [4.494, 9.82, 17.059], [0.024, 10.244, 24.082], [0.15, 8.55, 20.468], [4.244, 3.228, 20.405], [3.98, 1.502, 24.451], [8.234, 5.069, 20.887], [7.857, 1.497, 22.982], [5.422, 1.621, 20.283], [4.021, 6.746, 22.496], [2.864, 1.436, 20.89], [9.236, 8.498, 24.456], [10.172, 2.803, 15.496], [5.658, 10.174, 18.817], [3.977, 5.0, 24.457], [6.419, 4.996, 24.507], [4.015, 3.253, 22.496], [1.6, 8.781, 18.961], [5.274, 6.747, 24.082], [9.556, 10.276, 20.38], [2.609, 4.998, 22.98], [9.408, 3.307, 20.411], [9.639, 6.642, 20.444], [4.252, 10.294, 20.38], [6.74, 3.247, 22.693], [0.027, 6.747, 24.078], [8.875, 8.114, 16.326], [6.028, 7.01, 18.479], [7.899, 3.22, 19.088], [0.141, 1.529, 20.732], [9.266, 3.246, 22.499], [5.192, 2.646, 15.601], [1.642, 4.781, 19.149], [7.857, 4.997, 22.982], [8.29, 9.968, 16.24], [9.269, 10.245, 22.498], [1.17, 4.997, 24.503], [2.871, 4.947, 20.81], [1.556, 1.58, 19.282], [1.17, 1.496, 24.509], [6.426, 8.498, 24.508], [6.743, 10.246, 22.69], [5.269, 3.247, 24.08], [8.683, 6.573, 18.607], [8.106, 1.333, 20.736], [6.745, 6.748, 22.695], [5.277, 10.245, 24.08], [1.493, 10.247, 22.694], [4.02, 10.244, 22.499], [2.828, 8.663, 20.704], [9.27, 6.748, 22.496], [5.862, 2.421, 17.53], [2.612, 8.498, 22.982], [2.606, 1.497, 22.983], [2.914, 3.107, 18.911], [5.407, 4.729, 19.839], [1.496, 6.749, 22.688], [3.407, 5.596, 14.723], [0.02, 3.246, 24.082], [8.452, 1.472, 17.048], [7.862, 8.497, 22.983], [1.176, 8.495, 24.505], [4.244, 0.814, 15.802], [6.854, 4.893, 18.083], [6.933, 8.554, 19.254], [8.234, 10.021, 18.68], [3.153, 5.778, 18.237], [8.807, 10.304, 14.405], [5.344, 1.656, 13.68], [0.745, 6.682, 18.966], [2.85, 6.98, 16.341], [0.346, 3.195, 18.79], [7.355, 2.591, 15.034], [6.413, 9.632, 16.497], [8.621, 3.989, 12.878], [3.641, 8.815, 15.512], [0.431, 10.44, 18.769], [0.527, 2.582, 12.722], [4.263, 6.759, 19.999], [5.374, 4.755, 16.3], [3.134, 3.133, 15.736], [5.413, 8.545, 20.653], [8.401, 4.303, 16.712], [4.152, 10.499, 13.855], [6.956, 2.812, 12.937], [1.512, 3.655, 14.814], [10.08, 6.83, 17.128]]}, "structure_after_r2SCAN": {"cell_angstrom": [10.5, 10.5, 30.0], "elements": "Si O Si O O O O O O Si O O Si O O O Si O O O Si O O O Si O O O O O Si O Si Si Si Si Si Si O O O O O Si Si O O O Si O O Si O Si Si O O Si O Si O O O O Si O O O O O Si O O Hf O O O O O O O O Hf Hf O Hf O O Hf O O O O O O O O O Hf Hf Hf Hf Hf Hf Hf O Hf O O O O O Hf Hf Hf Hf O O O Hf O O O Hf O O O Hf O O O O O Hf Hf O O O O Hf O Hf O O Ce Sn O O O O O Ce O O O O O O O Ce O O O O Sn Sn Ce Sn", "tags": "001010011000010001111111000001010000111000110110110101100110010001101110211221221112112121212112221212111221111211212211222211222212122112121221111111111111111111111111", "positions_angstrom": [[4.132, 8.754, 6.192], [2.688, 8.373, 5.491], [9.23, -0.129, 12.752], [7.721, 10.191, 6.554], [5.95, 9.128, 13.592], [3.812, 10.216, 6.8], [1.936, 1.716, 6.311], [3.861, 3.219, 10.408], [3.303, 9.326, 12.455], [5.612, 3.394, 6.904], [0.353, 2.418, 8.401], [10.269, 0.332, 6.907], [8.254, 7.881, 8.728], [9.616, 3.071, 10.525], [8.756, 3.938, 8.163], [3.432, 5.638, 8.611], [9.342, 2.672, 8.994], [2.359, 1.012, 11.039], [2.098, 6.959, 12.439], [5.883, 6.602, 14.654], [3.386, 7.822, 11.888], [6.615, 3.252, 11.047], [0.661, 4.735, 12.163], [1.288, 6.244, 10.074], [0.407, 1.832, 6.862], [3.043, 1.366, 8.58], [9.001, 9.326, 8.711], [4.945, 4.82, 6.481], [0.233, 7.231, 5.812], [8.629, 9.198, 11.839], [9.237, 6.753, 6.251], [3.344, 7.825, 10.26], [8.638, 3.799, 6.536], [2.546, 6.866, 9.236], [3.883, 5.871, 7.056], [1.753, 7.31, 6.338], [0.871, 6.253, 11.628], [5.313, 5.095, 14.689], [5.089, 1.223, 10.136], [9.83, 2.774, 6.035], [2.514, 5.866, 6.16], [5.71, 3.415, 8.509], [8.482, 1.201, 12.303], [1.53, 0.961, 12.42], [7.04, 8.724, 6.334], [1.193, 5.154, 16.165], [0.351, -0.126, 12.445], [8.46, 1.379, 8.516], [5.459, 2.864, 10.027], [1.417, 7.872, 16.886], [4.424, 7.41, 7.08], [8.523, 7.62, 11.676], [5.634, 8.903, 5.53], [6.007, 7.557, 13.308], [10.096, 3.478, 12.008], [9.16, 6.843, 7.874], [8.917, 5.226, 5.823], [3.484, 1.641, 10.084], [8.006, 7.296, 10.186], [3.354, 1.25, 7.012], [6.888, 8.104, 7.856], [9.977, 6.986, 11.931], [7.098, 3.296, 6.239], [4.581, 2.198, 6.5], [8.854, 0.055, 7.666], [2.554, 1.059, 13.697], [5.834, 3.9, 13.78], [1.863, 7.658, 7.958], [7.419, 7.062, 12.704], [4.761, 7.104, 12.361], [8.929, 2.439, 15.899], [8.114, 7.74, 5.588], [9.587, 1.101, 24.281], [7.361, 1.062, 18.686], [3.914, 7.86, 17.995], [6.778, 1.098, 24.331], [9.588, 4.603, 24.279], [3.348, -0.295, 18.524], [1.848, 2.85, 22.52], [4.343, 8.099, 24.282], [8.523, 8.034, 20.637], [0.575, 4.515, 20.485], [4.812, 9.452, 16.911], [0.382, 9.848, 23.908], [0.499, 8.161, 20.307], [4.582, 2.844, 20.231], [4.338, 1.106, 24.277], [8.585, 4.693, 20.704], [8.215, 1.1, 22.808], [5.76, 1.238, 20.134], [4.379, 6.349, 22.322], [3.207, 1.053, 20.722], [9.594, 8.101, 24.282], [10.451, 2.41, 15.332], [5.997, 9.811, 18.662], [4.335, 4.603, 24.283], [6.777, 4.599, 24.332], [4.373, 2.856, 22.322], [1.936, 8.397, 18.806], [5.632, 6.35, 23.908], [9.897, 9.882, 20.208], [2.966, 4.601, 22.806], [9.78, 2.917, 20.242], [9.987, 6.25, 20.27], [4.6, 9.92, 20.223], [7.098, 2.85, 22.518], [0.385, 6.35, 23.904], [9.239, 7.727, 16.117], [6.371, 6.618, 18.354], [8.259, 2.839, 18.953], [0.488, 1.136, 20.57], [9.624, 2.849, 22.324], [5.485, 2.386, 15.527], [1.987, 4.384, 18.968], [8.215, 4.6, 22.808], [8.586, 9.566, 16.137], [9.627, 9.848, 22.324], [1.528, 4.6, 24.329], [3.212, 4.549, 20.634], [1.896, 1.186, 19.121], [1.528, 1.099, 24.335], [6.784, 8.101, 24.334], [7.101, 9.849, 22.516], [5.627, 2.85, 23.906], [9.032, 6.19, 18.431], [8.447, 0.921, 20.563], [7.103, 6.351, 22.521], [5.635, 9.848, 23.906], [1.851, 9.85, 22.52], [4.378, 9.847, 22.325], [3.179, 8.255, 20.532], [9.628, 6.351, 22.322], [6.196, 2.16, 17.448], [2.97, 8.101, 22.808], [2.964, 1.1, 22.809], [3.259, 2.712, 18.737], [5.746, 4.351, 19.707], [1.854, 6.352, 22.514], [3.673, 5.244, 14.573], [0.378, 2.849, 23.908], [8.728, 1.097, 16.904], [8.219, 8.1, 22.809], [1.534, 8.098, 24.331], [4.574, 0.53, 15.748], [7.207, 4.525, 17.961], [7.255, 8.188, 19.098], [8.569, 9.625, 18.503], [3.504, 5.405, 18.098], [9.038, 10.069, 14.335], [5.529, 1.46, 13.578], [1.096, 6.295, 18.805], [3.169, 6.637, 16.18], [0.687, 2.795, 18.615], [7.598, 2.263, 14.941], [6.717, 9.17, 16.361], [8.836, 3.794, 12.936], [3.854, 8.532, 15.39], [0.768, 10.05, 18.607], [0.72, 2.397, 12.605], [4.6, 6.37, 19.836], [5.666, 4.486, 16.183], [3.429, 2.848, 15.67], [5.765, 8.185, 20.502], [8.736, 3.924, 16.586], [4.346, 10.334, 13.79], [7.191, 2.602, 12.842], [1.805, 3.302, 14.669], [10.414, 6.451, 16.959]]}, "run_times": ["melt and quench of 2 cells with the learned potential PET-MAD, 64 runs (168 atoms): 2,200 to 5,643 s each on 4 vCPUs (AMD EPYC, Intel Xeon).", "r²SCAN relaxation, 127 runs (168 atoms): 482 to 7,716 s each on 16 vCPUs (AMD EPYC, Intel Xeon).", "HSE06 single point, 4 runs (168 atoms): 494 to 1,278 s each on 16 vCPUs (AMD EPYC, Intel Xeon)."]}